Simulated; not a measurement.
{"formula": "C11H20N2O", "space_group": "P2_1", "property": "refractive index and optical absorption", "method": {"name": "r²SCAN+rVV10 by independent particles, moved to HSE06's gap, without excitons, local fields, phonons or spin–orbit coupling", "program": "dft", "known_error": "In our tests on three crystals of molecules or rare-gas atoms the refractive index was 6 to 9% too high, partly because their relaxed cells are denser than the measured ones."}, "notes": ["The onsets rest on HSE06's gap, which is too narrow in such crystals, and leave out excitons, which lower a real edge and so take back much of that error, or reverse it. In our two tests, that gap lay 0.3 and 0.4 eV above the measured edge of absorption.", "Coordinates of k are in the reciprocal axes of the conventional cell.", "The remaining notes are on the crystal's structure and ground state.", "In a crystal of molecules, the gap in r²SCAN+rVV10 was typically 35 to 45% narrower than by G₀W₀ in our tests."], "values": {"refractive_index_at_long_wavelengths": 1.63, "electronic_permittivity": 2.64, "refractive_index_at_589_nm": 1.64, "refractive_index_at_589_nm_by_polarisation": {"at 44° from a": 1.6, "along b": 1.66, "at 42° from c": 1.66}, "birefringence_at_long_wavelengths": 0.057, "birefringence_at_589_nm": 0.061, "abbe_number": 58, "onset_of_direct_absorption_at_1_per_μm_eV": 6.0, "onset_above_band_gap_eV": 0.01, "onset_of_direct_absorption_at_10_per_μm_eV": 6.16, "direct_absorption_at_589_nm_per_μm": 0, "efficiency_of_an_ideal_solar_cell_0.5_μm_thick_by_direct_absorption_percent": 0.0}, "structure": {"cell": {"a": 6.067, "b": 8.733, "c": 9.664, "beta": 92.3}, "sites": [["C", "2a", 0.0172, 0, 0.3511], ["C", "2a", 0.0385, 0.3341, 0.6822], ["C", "2a", 0.0733, 0.2178, 0.0935], ["C", "2a", 0.0723, 0.4623, 0.2132], ["C", "2a", 0.1423, 0.7556, 0.6966], ["C", "2a", 0.2414, 0.2827, 0.6063], ["C", "2a", 0.313, 0.2378, 0.0562], ["C", "2a", 0.3118, 0.491, 0.1801], ["C", "2a", 0.3659, 0.5568, 0.6016], ["C", "2a", 0.3747, 0.407, 0.049], ["C", "2a", 0.4329, 0.3927, 0.635], ["H", "2a", 0.0402, 0.014, 0.8661], ["H", "2a", 0.0357, 0.7655, 0.9901], ["H", "2a", 0.03, 0.0975, 0.1033], ["H", "2a", 0.0327, 0.5134, 0.3117], ["H", "2a", 0.0652, 0.0088, 0.4617], ["H", "2a", 0.0686, 0.321, 0.7942], ["H", "2a", 0.1047, 0.7638, 0.3475], ["H", "2a", 0.1573, 0.0393, 0.294], ["H", "2a", 0.202, 0.2824, 0.4944], ["H", "2a", 0.2875, 0.1654, 0.635], ["H", "2a", 0.2902, 0.4593, 0.9583], ["H", "2a", 0.3284, 0.5678, 0.4895], ["H", "2a", 0.3386, 0.1818, 0.9568], ["H", "2a", 0.3371, 0.6146, 0.169], ["H", "2a", 0.4196, 0.1799, 0.1342], ["H", "2a", 0.4185, 0.4522, 0.267], ["H", "2a", 0.4289, 0.8622, 0.4284], ["H", "2a", 0.4882, 0.3856, 0.7445], ["H", "2a", 0.4482, 0.9187, 0.9663], ["H", "2a", 0.4982, 0.6375, 0.627], ["O", "2a", 0.2601, 0.8516, 0.6424], ["N", "2a", 0.0298, 0.2983, 0.2221], ["N", "2a", 0.1734, 0.6003, 0.6791]], "relaxed_in": "r²SCAN+rVV10", "starting_structure": "a measured one from the Crystallography Open Database"}, "ground_state": {"method": "r²SCAN+rVV10", "program": "dft", "energy_above_hull_meV_per_atom": 94, "magnetic_order": "none"}, "notes_on_the_results": {"notes": ["Every transition is moved up by 1.08 eV, which makes the least direct gap 5.99 eV, as in HSE06. That is also its band gap.", "The transition across r²SCAN+rVV10's least direct gap, at the zone-boundary point k = (0, 0, 0.5), is weak: its Kane energy 2|p|²/m is 0.64 eV, as a mean over polarisations. No transition at that point up to 3.0 eV higher has a mean Kane energy of 1 eV.", "Some polarisation reaches 1 per μm at 5.99 eV, and at 6.34 eV all of them do, a spread of 0.35 eV. The first polarisation lies at 10° from c and the last at 20° from a, 82° apart.", "Up to 13 eV, the mean ε₂, smoothed by 0.1 eV, has peaks of 1.2 at 6.4 eV, 0.86 at 7.6 eV and 0.82 at 8.0 eV.", "The remaining notes are on the crystal's structure and ground state.", "Its volume ends 7% smaller than in the measured structure from which it began. The calculation leaves out thermal and zero-point expansion."]}, "run_times": {"this_property": ["HSE06 single point with band energies (68 atoms, 12 k-points, bands at 7 k-points): 44 s on 16 vCPUs (AMD EPYC).", "r²SCAN+rVV10 single point with independent-particle optics (68 atoms, 40 k-points, 221 bands, k·p interpolation between the k-points): 69 s on 16 vCPUs (AMD EPYC).", "r²SCAN+rVV10 single point with independent-particle optics (68 atoms, 40 k-points, 1 k-point for the optics, 101 empty bands): 31 s on 16 vCPUs (AMD EPYC).", "Together these used 38 vCPU-minutes."]}}